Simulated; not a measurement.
{"formula": "TaFe4Ga", "space_group": "F-43m", "property": "orbital make-up of the electronic states", "method": {"name": "r²SCAN, with Löwdin's projections of the states", "program": "our DFT code", "known_error": "In our tests on 61 crystals, our DFT code and VASP agreed within 0.05 eV on a centre and 1 point on a share nine times in ten, but another choice of orbitals often changes a share by 10 to 60% of itself, and typically moves a centre by 0.1 eV, or by 0.3 for an early metal's d and 0.7 for a metal's p."}, "notes": ["Our DFT code projects the states on free atoms' orbitals, made orthogonal by Löwdin's method, and our own script averages over energy, so counts and shares are approximate.", "A shell's centre is the mean energy of the middle 80% of its filled states, over all its element's atoms, and its marks are the means around their 10% and 90% points. Its count includes its share of the bonds, so a formally empty shell has one too.", "Energies are from the Fermi level, and states are counted down to −12 eV, or −17 for Ta 5d, Ga 4s and Ga 4p. A shell may have gaps between its marks, so its centre is a mean and needn't be a level. Weight in a distant band can pull a mark far out, and the centre too.", "Densities of states are of both spins, and are converged to about 5%, except beside narrow peaks and in dips. Those at the Fermi level are averaged over about 0.1 eV, so beside a steep edge they take in its tail.", "The rest of the states lies in shells that aren't named, such as most elements' outer s, or in no orbital, as between the atoms. Most metals' empty p shells aren't projected on, so their neighbours' counts and shares take in part of that weight.", "These states are calculated without spin–orbit coupling, which would split Ta 5d.", "The remaining notes are on the crystal's structure and ground state.", "r²SCAN puts the magnetic metals Cr, Fe and Co too low in energy beside many of their compounds, so one that has been made can seem unstable, most of all where that element is among its competing phases.", "The magnetic orders were compared without spin–orbit coupling, which is strong on Ta, and can change which is lowest.", "r²SCAN can give a metal moments that are too large, or that the real one lacks, and can choose the wrong order."], "structure": {"cell": {"a": 6.768}, "sites": [["Ta", "4a", 0, 0, 0], ["Fe", "16e", 0.6246, 0.6246, 0.6246], ["Ga", "4c", 0.25, 0.25, 0.25]], "relaxed_in": "r²SCAN", "starting_structure": "a calculated one from the Alexandria database"}, "values": {"filled_shells": {"Ta 5d": {"electrons_per_atom": 4.1, "centre_eV": -2.78, "lower_mark_eV": -5.4, "upper_mark_eV": -0.8}, "Fe 3d": {"electrons_per_atom": 6.8, "centre_eV": -2.57, "lower_mark_eV": -4.6, "upper_mark_eV": -0.8}, "Ga 4s": {"electrons_per_atom": 1.2, "centre_eV": -7.61, "lower_mark_eV": -9.2, "upper_mark_eV": -3.0}, "Ga 4p": {"electrons_per_atom": 2.7, "centre_eV": -3.93, "lower_mark_eV": -6.4, "upper_mark_eV": -1.1}}, "states_at_the_fermi_level_per_eV_per_atom": 0.46, "mean_states_per_eV_per_atom_in_ranges_from_the_fermi_level": {"−1.5 to 0 eV": 0.91, "−0.3 to 0 eV": 0.45, "0 to 0.3 eV": 0.58, "0 to 1.5 eV": 0.68}, "shares_at_the_fermi_level_percent": {"Fe 3d": 69, "Ta 5d": 11, "Ga 4p": 7, "Ga 4s": 1, "the rest": 12}, "states_at_the_fermi_level_per_eV_per_atom_of_its_element": {"Ta 5d": 0.29, "Fe 3d": 0.47, "Ga 4s": 0.036, "Ga 4p": 0.2}}, "ground_state": {"method": "r²SCAN", "program": "our DFT code", "energy_above_hull_meV_per_atom": 93, "magnetic_order": "ferrimagnetic"}, "notes_on_the_results": {"notes": ["Within 1.5 eV of the Fermi level the density of states, per eV and atom and averaged over about 0.1 eV, is highest (1.88) at the lower end of that range. Within 1.5 eV of the Fermi level it is lowest (0.33) at +0.65 eV."]}, "run_times": {"this_property": ["Our DFT code, r²SCAN single point with density of states (6 atoms, 9×9×9 k-mesh, 17×17×17 k-mesh for the density of states, spin-polarised): 52 s on 4 vCPUs (AMD EPYC)."]}}